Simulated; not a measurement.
{"formula": "MgHgSe2", "space_group": "P-4m2", "property": "point defect", "of": {"defect": "Al on Mg's site"}, "method": {"name": "HSE06 supercell at one k-point, with the atoms held where r²SCAN+rVV10 left them after a search in PBEsol, and corrected for its size", "program": "VASP 6.6.1, with our DFT code for the band gap and the permittivities, and pydefect 0.10.1 for the correction"}, "notes": ["Charges from +1 to −1 were calculated, in a supercell of 48 atoms whose images lie 11.3 Å apart. There, at one mean-value k-point, away from Γ, VASP relaxed ten defect structures with PBEsol, and then, with r²SCAN+rVV10, the best at each charge that the defect held. A relaxation stops, often at its first step in the second functional, once it is predicted to gain under 4 meV more in the first or 8 meV in the second, and that gain is counted. One that runs out of steps may have up to 50 meV left. The size correction (after Kumagai and Oba) uses a static permittivity of 10.6 to 14.7 by axis.", "Only the nearest neighbours are listed, so longer bonds may be left out.", "A shallow level's depth isn't the hybrid's own, since the model takes its mass and permittivity from the study in r²SCAN.", "The remaining notes are on the crystal's structure and ground state.", "Without spin–orbit coupling, a narrow gap in r²SCAN+rVV10 of a compound of Sb, Te, Hg or Tl can be too wide as well as too narrow."], "caution": "Some of these results are doubtful; see the notes after them.", "structure": {"cell": {"a": 4.298, "c": 5.941}, "sites": [["Mg", "1a", 0, 0, 0], ["Hg", "1c", 0.5, 0.5, 0.5], ["Se", "2g", 0, 0.5, 0.2355]], "relaxed_in": "r²SCAN+rVV10", "starting_structure": "a guess, made by putting other elements into a structure that a learned potential had relaxed, and scaling its cell"}, "values": {"host_band_gap_eV": 1.51, "stable_charges": [1, 0], "transition_levels": [{"charges": "+1/0", "above_valence_band_eV": 1.5, "below_conduction_band_eV": 0.01, "kind": "shallow donor"}]}, "ground_state": {"method": "r²SCAN+rVV10", "program": "our DFT code", "energy_above_hull_meV_per_atom": 37, "magnetic_order": "none"}, "notes_on_the_results": {"notes": ["VASP then ran HSE06 on two of the defect's structures and on the perfect cell, with the atoms held. Those are the states that were stable in r²SCAN or might become so, and the hybrid hasn't tested any other charge. The valence-band top is the perfect cell's highest level, moved by r²SCAN's step from its k-point to the true top, and the gap of 1.5 eV is HSE06's by our DFT code. These values leave out spin–orbit coupling, which narrows the ground state's gap by 0.10 eV.", "As the Fermi level rises through the gap, the defect's charge goes from +1 to 0. (+1/0) is shallow: no deeper state of its electron was found, and a hydrogen-like model with a calculated band mass of 0.13 free-electron masses binds it by roughly 0.01 eV. No negative state was found to be stable in the gap.", "Counting from the valence-band top, the study from r²SCAN+rVV10's energies, in the same gap, has (+1/0) shallow, about 0.01 eV from the conduction-band bottom by a hydrogen-like model.", "At a charge of +1, it has 4 Se at 2.42 Å, where Mg had 4 Se at 2.56 Å.", "In HSE06 some of the charge is in a band at a charge of 0, so that state is left out.", "At a charge of −1 the extra electrons spread widely from each of the search's usual starting structures that settled in PBEsol, whose conduction band lies too low. So three distorted starting structures were relaxed again at a k-point where that band lies 0.69 eV higher. The lowest structure that kept those electrons localised was relaxed in r²SCAN+rVV10 at the usual k-point, and kept them there too.", "These further numbers aren't settled. A state at a charge of 0 isn't counted, since some of the charge is in a band. If it is counted, then by HSE06's own states, at +1 and 0, (+1/0) lies 0.74 eV inside the conduction band. The energy of so spread an electron depends on the cell. At its one k-point, the perfect crystal's lowest empty level lies 1.04 eV above the conduction-band bottom, and the electron gains up to 0.10 eV by exchange with itself.", "Another form of this crystal is 2 meV per atom lower, so this one may be unstable to a distortion that this supercell can't hold."], "on_the_method": {"known_error": "Twenty donors' levels were 0.13 eV from measured ones on average, but the eight deeper than 0.1 eV were 0.3 off and the worst 1.2."}}, "run_times": {"this_property": ["Our DFT code, r²SCAN single point, 2 runs (4 atoms): 6 s (96 k-points) and 11 s (360 k-points) on 4 vCPUs (AMD EPYC).", "Our DFT code, r²SCAN single point with band energies, 2 runs (4 atoms, 96 k-points): 6 s (bands at 3 k-points) and 12 s (bands at 78 k-points) on 4 vCPUs (AMD EPYC).", "Our DFT code, HSE06 single point with band energies (4 atoms, 245 k-points, bands at 3 k-points): 43 s on 16 vCPUs (AMD EPYC).", "Our DFT code, r²SCAN single point with band energies (4 atoms, 245 k-points, bands at 4 k-points): 6 s on 4 vCPUs (AMD EPYC).", "Our DFT code, r²SCAN DFPT Γ-point phonons, permittivity and Born charges with their ground state (4 atoms, 192 k-points, 800-point k-mesh for the density and further k-points of its own for the field's response): 79 s on 4 vCPUs (AMD EPYC).", "Our DFT code, r²SCAN DFPT Γ-point phonons with their ground state (4 atoms, 768 k-points): 23 s on 16 vCPUs (AMD EPYC).", "pydefect, finite-size charge corrections, 11 runs: 2 to 3 s each on 4 vCPUs (AMD EPYC), summing to 26 s.", "Its runs, timed or not, include those on the perfect crystal, and the semilocal search for the defect's structures."]}}